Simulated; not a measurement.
{"formula": "Ti4RuIr3", "space_group": "Fmmm", "property": "orbital make-up of the electronic states", "method": {"name": "r²SCAN, with Löwdin's projections of the states", "program": "our DFT code", "known_error": "In our tests on 61 crystals, our DFT code and VASP agreed within 0.05 eV on a centre and 1 point on a share nine times in ten, but another choice of orbitals often changes a share by 10 to 60% of itself, and typically moves a centre by 0.1 eV, or by 0.3 for an early metal's d and 0.7 for a metal's p."}, "notes": ["Our DFT code projects the states on free atoms' orbitals, made orthogonal by Löwdin's method, and our own script averages over energy, so counts and shares are approximate.", "A shell's centre is the mean energy of the middle 80% of its filled states, over all its element's atoms, and its marks are the means around their 10% and 90% points. Its count includes its share of the bonds, so a formally empty shell has one too.", "Energies are from the Fermi level, and states are counted down to −12 eV, or −17 for Ti 3d. A shell may have gaps between its marks, so its centre is a mean and needn't be a level. Weight in a distant band can pull a mark far out, and the centre too.", "Densities of states are of both spins, and are converged to about 5%, except beside narrow peaks and in dips. Those at the Fermi level are averaged over about 0.1 eV, so beside a steep edge they take in its tail.", "The rest of the states lies in shells that aren't named, such as most elements' outer s, or in no orbital, as between the atoms. Most metals' empty p shells aren't projected on, so their neighbours' counts and shares take in part of that weight.", "These states are calculated without spin–orbit coupling, which would split Ir 5d."], "structure": {"cell": {"a": 5.95, "b": 6.672, "c": 11.907}, "sites": [["Ti", "16j", 0.25, 0.25, 0.1241], ["Ru", "4a", 0, 0, 0], ["Ir", "4b", 0, 0, 0.5], ["Ir", "8i", 0, 0, 0.2506]], "relaxed_in": "r²SCAN", "starting_structure": "a calculated one from the Alexandria database"}, "values": {"filled_shells": {"Ti 3d": {"electrons_per_atom": 2.8, "centre_eV": -3.05, "lower_mark_eV": -5.4, "upper_mark_eV": -0.5}, "Ru 4d": {"electrons_per_atom": 7.4, "centre_eV": -3.06, "lower_mark_eV": -5.0, "upper_mark_eV": -1.6}, "Ir 5d": {"electrons_per_atom": 8.0, "centre_eV": -3.89, "lower_mark_eV": -5.5, "upper_mark_eV": -2.0}}, "states_at_the_fermi_level_per_eV_per_atom": 0.85, "mean_states_per_eV_per_atom_in_ranges_from_the_fermi_level": {"−1.5 to 0 eV": 0.42, "−0.3 to 0 eV": 0.65, "0 to 0.3 eV": 1.05, "0 to 1.5 eV": 1.48}, "shares_at_the_fermi_level_percent": {"Ti 3d": 65, "Ir 5d": 17, "Ru 4d": 7, "the rest": 12}, "states_at_the_fermi_level_per_eV_per_atom_of_its_element": {"Ti 3d": 1.1, "Ru 4d": 0.45, "Ir 5d": 0.39}}, "ground_state": {"method": "r²SCAN", "program": "our DFT code", "energy_above_hull_meV_per_atom": 46, "magnetic_order": "none"}, "notes_on_the_results": {"notes": ["Within 1.5 eV of the Fermi level the density of states, per eV and atom and averaged over about 0.1 eV, is highest (2.02) at the upper end of that range. Within 1.5 eV of the Fermi level it is lowest (0.25) at −1.05 eV."]}, "run_times": {"this_property": ["Our DFT code, r²SCAN single point with density of states (8 atoms, 9×9×9 k-mesh, 16×16×16 k-mesh for the density of states): 30 s on 16 vCPUs (AMD EPYC)."]}}